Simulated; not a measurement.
{"formula": "CuFe2Ti3(PO4)6", "space_group": "P1", "property": "Bader charges", "method": {"name": "r²SCAN+U (U = 2.5 eV on Fe and 1.4 eV on Ti), with Bader's analysis of the density", "program": "our DFT code", "known_error": "In our tests on over 100 crystals, our DFT code's and VASP's mean charges of an element differed by 0.01 e in the median, and by about 0.3 e at most, in perchlorates, where our DFT code's match a calculation with all the electrons."}, "notes": ["Sites are numbered by element in the order of the structure's list, and are given only where an element's atoms differ by 0.05 e or more.", "A Bader charge is not an oxidation state: in a salt it's usually smaller, and in an alloy it also counts how the atoms share the space.", "Our own script averages the atoms' charges, and gives any maximum of the density on a bond between two like atoms of a non-metal or metalloid to those atoms.", "The remaining notes are on the crystal's structure and ground state.", "r²SCAN binds monovalent Cu in oxides too weakly against divalent Cu and the metal, by about 0.1 eV for each Cu atom in our test against measurement. So it makes Cu₂O unstable against CuO and Cu, though the real one is stable.", "r²SCAN+U can choose the wrong magnetic order, or give one to a crystal that really has none.", "With a U, an order of the d orbitals can distort a crystal far more than it really does."], "caution": "The crystal's structure or ground state is in some doubt; see the notes after the results.", "values": {"mean_charges_e": {"Cu": 1.39, "Fe": 1.58, "Ti": 2.48, "P": 3.9, "O": -1.48}, "charges_of_unlike_sites_e": {"O1": -1.51, "O2": -1.49, "O3": -1.49, "O4": -1.44, "O5": -1.42, "O6": -1.45, "O7": -1.44, "O8": -1.52, "O9": -1.42, "O10": -1.44, "O11": -1.49, "O12": -1.49, "O13": -1.43, "O14": -1.44, "O15": -1.48, "O16": -1.51, "O17": -1.52, "O18": -1.49, "O19": -1.5, "O20": -1.5, "O21": -1.51, "O22": -1.5, "O23": -1.45, "O24": -1.48}, "mean_basin_volumes_Å3": {"Cu": 8.7, "Fe": 11.0, "Ti": 6.8, "P": 2.8, "O": 15.2}}, "structure": {"cell": {"a": 8.417, "b": 8.418, "c": 8.536, "alpha": 90.88, "beta": 119.35, "gamma": 118.56}, "sites": [["Cu", "1a", 0, 0, 0], ["Fe", "1a", 0.7081, 0.6371, 0.3486], ["Fe", "1a", 0.709, 0.1304, 0.8484], ["Ti", "1a", 0.4111, 0.7816, 0.199], ["Ti", "1a", 0.418, 0.2776, 0.7042], ["Ti", "1a", 0.9949, 0.4917, 0.492], ["P", "1a", 0.2, 0.8898, 0.8044], ["P", "1a", 0.2067, 0.3893, 0.8921], ["P", "1a", 0.4914, 0.6773, 0.5915], ["P", "1a", 0.4989, 0.188, 0.3925], ["P", "1a", 0.9022, 0.5938, 0.0911], ["P", "1a", 0.9127, 0.0896, 0.3047], ["O", "1a", 0.0171, 0.2363, 0.8944], ["O", "1a", 0.0359, 0.7284, 0.6094], ["O", "1a", 0.0733, 0.9471, 0.8372], ["O", "1a", 0.1174, 0.4688, 0.733], ["O", "1a", 0.1333, 0.6437, 0.1565], ["O", "1a", 0.1349, 0.134, 0.4716], ["O", "1a", 0.2525, 0.6128, 0.5021], ["O", "1a", 0.2969, 0.1725, 0.2435], ["O", "1a", 0.3184, 0.8244, 0.9658], ["O", "1a", 0.3281, 0.3214, 0.8537], ["O", "1a", 0.3855, 0.0497, 0.7927], ["O", "1a", 0.3864, 0.5526, 0.0853], ["O", "1a", 0.5121, 0.0194, 0.3402], ["O", "1a", 0.5117, 0.5147, 0.6583], ["O", "1a", 0.5278, 0.1889, 0.5871], ["O", "1a", 0.5345, 0.692, 0.4334], ["O", "1a", 0.6384, 0.8678, 0.745], ["O", "1a", 0.6965, 0.3839, 0.431], ["O", "1a", 0.7331, 0.8941, 0.2856], ["O", "1a", 0.7369, 0.3942, 0.9335], ["O", "1a", 0.8657, 0.7436, 0.0285], ["O", "1a", 0.8699, 0.5678, 0.2566], ["O", "1a", 0.8848, 0.2461, 0.355], ["O", "1a", 0.8903, 0.0873, 0.1164]], "relaxed_in": "r²SCAN+U (U = 2.5 eV on Fe and 1.4 eV on Ti)", "starting_structure": "a calculated one from the Materials Project"}, "ground_state": {"method": "r²SCAN+U", "program": "our DFT code", "energy_above_hull_meV_per_atom": 33, "magnetic_order": "ferrimagnetic", "kind_of_order_is_decided_in_this_method": false}, "notes_on_the_results": {"notes": ["The remaining notes are on the crystal's structure and ground state.", "The crystal's relaxation began in space group R3 with 36 atoms in the primitive cell, and didn't keep that symmetry.", "The magnetic order is undecided, since the lowest states are too close to rank with confidence.", "The crystal has moments on Cu, which has no U, and in our tests on such compounds the gap in r²SCAN+U was typically a third of HSE06's."]}, "run_times": {"this_property": ["Our DFT code, r²SCAN+U single point with Bader charges (36 atoms, 120 k-points, spin-polarised): 5.8 min on 16 vCPUs (AMD EPYC)."]}}